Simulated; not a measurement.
{"formula": "C6H15BrN3NaO3", "space_group": "P31c", "property": "effective masses", "method": {"name": "r²SCAN+rVV10 without spin–orbit coupling or phonons, as the bare bands' conductivity masses, averaged over each edge's carriers at 300 K", "program": "The DFT code and BoltzTraP2 26.3.1", "known_error": "We have no test on bands as narrow as its holes', whose masses depend strongly on the functional, and whose real carriers often hop as small polarons, while in our tests the electrons' masses of 12 semiconductors were 8% off HSE06's."}, "notes": ["A carrier's mass is the harmonic mean over directions.", "The distance to the next band is the least at one k-point, among the states within 0.1 eV of the edge.", "The remaining notes are on the crystal's structure and ground state.", "The gap in r²SCAN+rVV10 is typically 20 to 30% too narrow, by our tests."], "caution": "Some of these results are doubtful; see the notes after them.", "structure": {"cell": {"a": 7.984, "c": 8.732}, "sites": [["Na", "2b", "1/3", "2/3", -0.0035], ["C", "6c", 0.1402, 0.4986, 0.4018], ["C", "6c", 0.1619, 0.6909, 0.3509], ["O", "6c", 0.1317, 0.6867, 0.1893], ["N", "6c", 0.0505, 0.3904, 0.8583], ["H", "6c", 0.0565, 0.2695, 0.886], ["H", "6c", 0.0601, 0.4, 0.7422], ["H", "6c", 0.0493, 0.708, 0.4087], ["H", "6c", 0.0913, 0.781, 0.166], ["H", "6c", 0.1461, 0.5043, 0.5274], ["Br", "2a", 0, 0, 0.1014]], "relaxed_in": "r²SCAN+rVV10", "starting_structure": "a measured one from the Crystallography Open Database"}, "values": {"electron_mass_mₑ": 0.58, "electron_masses_by_direction_mₑ": {"in the ab plane": 0.53, "along c": 0.73}, "electron_density_of_states_mass_mₑ": 0.58, "effective_density_of_conduction_states_at_300_K_per_cm3": 1.1e+19, "conduction_bottom_at": "Γ", "distance_to_the_next_conduction_band_eV": 1.08, "hole_mass_mₑ": 17, "hole_masses_by_direction_mₑ": {"in the ab plane": 14, "along c": 26}, "hole_density_of_states_mass_mₑ": 21, "effective_density_of_valence_states_at_300_K_per_cm3": 2.4e+21, "valence_top_at": "M", "distance_to_the_next_valence_band_eV": 0.0}, "ground_state": {"method": "r²SCAN+rVV10", "program": "dft", "energy_above_hull_meV_per_atom": 130, "magnetic_order": "none"}, "notes_on_the_results": {"notes": ["A check of the slopes at some points suggests that the interpolation makes the holes about 8% too heavy."]}, "run_times": {"this_property": ["r²SCAN+rVV10 single point with band energies, 5 runs (58 atoms, 3×3×3 k-mesh): from 23 s (bands at 24 k-points) to 90 s (bands at 320 k-points) on 16 vCPUs (AMD EPYC), summing to 4.7 min.", "BoltzTraP2, band interpolation and Boltzmann transport (58 atoms, 8 bands, 191 irreducible k-points): 3 s on 4 vCPUs (Intel Xeon).", "Together these used 76 vCPU-minutes."]}}